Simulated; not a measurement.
{"formula": "Y3Fe2Sn4", "space_group": "P-1", "property": "relaxed structure and formation energy", "method": {"name": "r²SCAN", "program": "dft", "known_error": "On magnetic metals in our tests, it missed measured formation enthalpies by 0.08 eV per atom and volumes by 2% on average. Its competing phases and elements may have used any of our builds. Put on one zero, their energies agreed within 0.13 meV per atom in nine of ten, but about one magnetic run in fifty ended in another state."}, "notes": ["The values with spin–orbit coupling rest on a further run, with no atom moved and the spins started along c. All the others leave it out.", "The hull is built from a list of measured and predicted phases of these elements, in the same method. Most of those were relaxed by a learned potential and then loosely by DFT, which in a few left the potential's cell as it was.", "In our tests the cohesive energies of 22 transition metals missed by 0.4 eV per atom on average, and a compound carries its elements' errors in proportion.", "The states at the Fermi level are averaged over about 0.1 eV.", "A label such as Y1 counts that element's sites, in the structure's order.", "The formation energy is relative to hcp Y (ferromagnetic in r²SCAN, unlike the real metal; the moments lower that metal by about 40 meV per Y atom), ferromagnetic bcc Fe and grey Sn.", "Our list of phases has no other structure of this formula, so none was compared.", "r²SCAN puts the magnetic metals Cr, Fe and Co too low in energy beside many of their compounds, so one that has been made can seem unstable, most of all where that element is among its competing phases. In our tests, the formation energies of CoSb, Co₂P, Zr₂Co, HfCo₂, FeGe, FeSi and Cr₃Si lay about 0.1 to 0.2 eV per atom above measured ones, but those of Pt's alloys with Cr or Fe (CrPt₃, FePt, FePt₃ and Fe₃Pt) lay about as far below. r²SCAN puts grey tin, the reference for Sn, about 0.1 eV per atom too far below white tin, the metal (against the real difference in Mehl et al., arXiv:2010.07168). So a metal's formation energy can be about 0.1 eV too high for each Sn atom, as our fit to measured intermetallics also finds, with a wide scatter. That changes its energy above the hull only where elemental Sn is a competing phase.", "r²SCAN can give a metal moments that are too large, or that the real one lacks, and can choose the wrong order."], "caution": "Some of these results are doubtful; see the notes after them.", "values": {"formation_energy_eV_per_atom": -0.507, "energy_above_hull_meV_per_atom": 85, "cohesive_energy_eV_per_atom": 4.37, "band_gap_eV": 0.0, "states_at_fermi_level_per_eV_per_atom": 0.38, "unenhanced_sommerfeld_coefficient_mJ_per_K2_per_mol_of_atoms": 0.9, "density_g_per_cm3": 6.67, "volume_Å3_per_atom": 23.59, "magnetic_order": "antiferromagnetic", "kind_of_order_is_decided_in_this_method": true, "net_moment_μB_per_formula_unit": 0.0, "formation_energy_with_spin_orbit_eV_per_atom": -0.509, "band_gap_with_spin_orbit_eV": 0.0, "states_at_fermi_level_with_spin_orbit_per_eV_per_atom": 0.38, "dimensions_of_bonding": 3, "is_polar": false, "nearest_neighbours_Å": {"Fe–Fe": 2.48, "Fe–Sn": 2.58, "Y–Fe": 2.94, "Y–Sn": 3.15}, "neighbours": {"Y1": "8 Sn (2 at 3.15, 4 at 3.18 and 2 at 3.75 Å)", "Y2": "3 Fe (1 at 2.94, 1 at 3.02 and 1 at 3.34 Å), 8 Sn at 3.17 to 3.67 Å and 1 Y at 3.76 Å", "Fe": "2 Fe at 2.48 and 3.16 Å, 4 Sn at 2.58 to 2.70 Å and 3 Y (1 at 2.94, 1 at 3.02 and 1 at 3.34 Å)", "Sn1": "3 Fe (1 at 2.58, 1 at 2.67 and 1 at 2.69 Å), 1 Sn at 3.11 Å and 5 Y at 3.17 to 3.46 Å [1 more Y at 3.67 Å]", "Sn2": "1 Fe at 2.70 Å, 2 Sn at 2.97 and 3.07 Å and 6 Y (5 at 3.15 to 3.25 and 1 at 3.75 Å)"}, "lowest_mixture_of_other_formulas": [{"formula": "YSn", "space_group": "Cmcm", "share_of_atoms": 0.444, "formation_energy_eV_per_atom": -0.853, "structure_is_by_analogy": true}, {"formula": "YSn2", "space_group": "Cmcm", "share_of_atoms": 0.333, "formation_energy_eV_per_atom": -0.639, "structure_is_from": "the Materials Project"}, {"formula": "Fe", "share_of_atoms": 0.222}], "energy_above_that_mixture_meV_per_atom": 85}, "structure": {"cell": {"a": 4.399, "b": 6.209, "c": 8.617, "alpha": 105.56, "beta": 90.43, "gamma": 109.62}, "sites": [["Y", "1a", 0, 0, 0], ["Y", "2i", 0.3657, 0.7456, 0.3079], ["Fe", "2i", 0.3417, 0.5858, 0.601], ["Sn", "2i", 0.0533, 0.161, 0.3846], ["Sn", "2i", 0.3012, 0.5934, 0.9147]], "relaxed_in": "r²SCAN", "before_relaxation": {"source": "a guess, made by putting other elements into a structure that a learned potential had relaxed, and scaling its cell", "space_group": "C2/m", "cell": {"a": 11.619, "b": 4.372, "c": 8.473, "beta": 107.63}, "sites": [["Y", "2a", 0, 0, 0], ["Y", "4i", 0.386, 0, 0.3107], ["Fe", "4i", 0.3043, 0, 0.6359], ["Sn", "4i", 0.1162, 0, 0.3986], ["Sn", "4i", 0.2862, 0, 0.9168]]}}, "notes_on_the_results": {"notes": ["DFT reaches this structure both by itself and after a learned potential has taken the relaxation's first steps. No distortion of lower symmetry was looked for, except any that an order of spins or orbitals brings, so the crystal may be unstable against one.", "The crystal's relaxation began in space group C2/m with 9 atoms in the primitive cell, and didn't keep that symmetry.", "Against the structure on which the magnetic orders were first compared, the lowest one's relaxation strains the crystal by up to 2.7% and shifts atoms by up to 0.25 Å."]}, "run_times": {"relaxation_and_ground_state": ["The learned potential PET-OMat, first guess at the structure, which DFT may not use (9 atoms): 12 s on 4 vCPUs (AMD EPYC).", "r²SCAN single point, 3 runs (9 atoms): from 15 s (48 k-points, spin-polarised) to 18 s (60 k-points, spin-polarised) on 4 vCPUs (AMD EPYC), summing to 48 s.", "r²SCAN single point, 19 runs (spin-polarised): from 11 s (9 atoms, 225 k-points, light settings) to 86 s (36 atoms, 72 k-points, light settings) on 16 vCPUs (AMD EPYC), summing to 9.7 min.", "r²SCAN relaxation, 5 runs (spin-polarised): from 20 s (9 atoms, 72 k-points, 12 steps) to 1.8 min (18 atoms, 112 k-points, 7 steps) on 16 vCPUs (AMD EPYC), summing to 4.7 min.", "r²SCAN single point with band energies (18 atoms, 240 k-points, bands at 346 k-points, spin-polarised): 3.0 min on 16 vCPUs (AMD EPYC).", "r²SCAN single point with density of states (18 atoms, 60 k-points, 480-point k-mesh for the density of states, spin-polarised): 46 s on 16 vCPUs (AMD EPYC).", "r²SCAN+SOC single point with density of states (18 atoms, 60 k-points, 480-point k-mesh for the density of states): 4.0 min on 16 vCPUs (AMD EPYC).", "Together these used 6.0 vCPU-hours."]}}